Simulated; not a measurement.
{"formula": "Zr2TiNbO", "space_group": "P4/mmm", "property": "relaxed structure and formation energy", "method": {"name": "r²SCAN", "program": "dft", "known_error": "On compounds other than oxides and halides in our tests, it missed measured formation enthalpies by 0.06 eV per atom and volumes by 1.6% on average. Its competing phases and elements may have used any of our builds. Put on one zero, their energies agreed within 0.13 meV per atom in nine of ten, but about one magnetic run in fifty ended in another state."}, "notes": ["A learned potential took the relaxation's first steps, and DFT finished it. No distortion of lower symmetry was looked for, except any that an order of spins or orbitals brings, so the crystal may be unstable against one.", "The hull is built from a list of measured and predicted phases of these elements, in the same method. Most of those were relaxed by a learned potential and then loosely by DFT, which in a few left the potential's cell as it was.", "In our tests the cohesive energies of 22 transition metals missed by 0.4 eV per atom on average, and a compound carries its elements' errors in proportion.", "The states at the Fermi level are averaged over about 0.1 eV.", "Our list of phases has no other structure of this formula, so none was compared."], "caution": "Some of these results are doubtful; see the notes after them.", "structure": {"cell": {"a": 4.595, "c": 3.974}, "sites": [["Zr", "2e", 0, 0.5, 0.5], ["Ti", "1a", 0, 0, 0], ["Nb", "1c", 0.5, 0.5, 0], ["O", "1b", 0, 0, 0.5]], "relaxed_in": "r²SCAN", "before_relaxation": {"source": "a calculated one from the Alexandria database", "space_group": "P4/mmm", "cell": {"a": 4.613, "c": 3.995}, "sites": [["Zr", "2e", 0, 0.5, 0.5], ["Ti", "1a", 0, 0, 0], ["Nb", "1c", 0.5, 0.5, 0], ["O", "1b", 0, 0, 0.5]]}}, "values": {"formation_energy_eV_per_atom": -1.152, "energy_above_hull_meV_per_atom": 79, "cohesive_energy_eV_per_atom": 6.22, "band_gap_eV": 0.0, "states_at_fermi_level_per_eV_per_atom": 0.75, "unenhanced_sommerfeld_coefficient_mJ_per_K2_per_mol_of_atoms": 1.76, "density_g_per_cm3": 6.71, "volume_Å3_per_atom": 16.78, "magnetic_order": "ferrimagnetic", "kind_of_order_is_decided_in_this_method": true, "net_moment_μB_per_formula_unit": 0.41, "dimensions_of_bonding": 3, "is_polar": false, "nearest_neighbours_Å": {"Ti–O": 1.99, "Zr–O": 2.3, "Zr–Nb": 3.04}, "neighbours": {"Zr": "2 O at 2.30 Å (180° apart), 4 Ti at 3.04 Å, 4 Nb at 3.04 Å and 4 Zr at 3.25 Å", "Ti": "2 O at 1.99 Å (180° apart), 8 Zr at 3.04 Å and 4 Nb at 3.25 Å", "Nb": "8 Zr at 3.04 Å and 4 Ti at 3.25 Å [cuboctahedron]", "O": "2 Ti at 1.99 Å (180° apart) and 4 Zr at 2.30 Å [OTi₂Zr₄ octahedron]"}, "shortest_distances_of_other_pairs_Å": {"Ti–Ti": 3.97, "Nb–Nb": 3.97}, "lowest_mixture_of_other_formulas": [{"formula": "Zr9Nb4O3", "space_group": "P6_3/mmc", "share_of_atoms": 0.533, "formation_energy_eV_per_atom": -1.142, "structure_is_by_analogy": true}, {"formula": "ZrTi2O", "space_group": "Cmmm", "share_of_atoms": 0.4, "formation_energy_eV_per_atom": -1.557, "structure_is_from": "the Materials Project"}, {"formula": "Nb", "share_of_atoms": 0.067}], "energy_above_that_mixture_meV_per_atom": 79}, "notes_on_the_results": {"notes": ["The formation energy is relative to ω-Zr (lower in r²SCAN than its usual form), ω-Ti (lower in r²SCAN than its usual form), bcc Nb and O₂ molecules.", "DFT often gives a metal weak moments that the real one lacks, so this one's may not be real."]}, "run_times": {"relaxation_and_ground_state": ["The learned potential PET-MAD, first guess at the structure, which DFT may not use (5 atoms): 11 s on 4 vCPUs (AMD EPYC).", "r²SCAN single point, 11 runs: from 6 s (5 atoms, 384 k-points, light settings) to 29 s (10 atoms, 512 k-points, spin-polarised) on 4 vCPUs (AMD EPYC), summing to 3.2 min.", "r²SCAN single point (20 atoms, 128 k-points, spin-polarised, light settings): 14 s on 16 vCPUs (AMD EPYC).", "r²SCAN relaxation (5 atoms, 432 k-points, spin-polarised, 5 steps): 19 s on 4 vCPUs (AMD EPYC).", "r²SCAN single point with band energies (5 atoms, 1,024 k-points, bands at 249 k-points, spin-polarised): 15 s on 16 vCPUs (AMD EPYC).", "Together these used 22 vCPU-minutes."]}}